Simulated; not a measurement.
{"formula": "BiPd2F11", "space_group": "I4/mcm", "property": "relaxed structure and formation energy", "method": {"name": "r²SCAN", "program": "dft", "known_error": "On oxides and halides in our tests, it missed measured formation enthalpies by 0.07 eV per atom and volumes by 1% on average. Its competing phases and elements may have used any of our builds. Put on one zero, their energies agreed within 0.13 meV per atom in nine of ten, but about one magnetic run in fifty ended in another state."}, "notes": ["A learned potential took the relaxation's first steps, and DFT finished it. No distortion of lower symmetry was looked for, except any that an order of spins or orbitals brings, so the crystal may be unstable against one.", "The values with spin–orbit coupling rest on a further run, with no atom moved. All the others leave it out. In our tests on four compounds of Pb, formation energies lay 0.12 eV per atom below measured enthalpies on average without the coupling, and 0.03 below with it.", "The hull is built from a list of measured and predicted phases of these elements, in the same method. Most of those were relaxed by a learned potential and then loosely by DFT, which in a few left the potential's cell as it was.", "In our tests the cohesive energies of 22 transition metals missed by 0.4 eV per atom on average, and a compound carries its elements' errors in proportion.", "Without spin–orbit coupling, which lowers free atoms of Tl, Pb, Bi and Po, the cohesive energy is too high.", "A label such as F1 counts that element's sites, in the structure's order.", "Our list of phases has no other structure of this formula, so none was compared.", "In our tests on compounds of Rh, Ir, Pd, Pt or Au with oxygen or a halogen, the gap in r²SCAN was typically 30 to 50% narrower than HSE06's, which may itself be too wide."], "values": {"formation_energy_eV_per_atom": -1.71, "energy_above_hull_meV_per_atom": 10, "cohesive_energy_eV_per_atom": 3.15, "band_gap_eV": 1.2, "gap_is_direct": false, "least_direct_gap_eV": 1.34, "density_g_per_cm3": 5.3, "volume_Å3_per_atom": 14.12, "magnetic_order": "none", "formation_energy_with_spin_orbit_eV_per_atom": -1.668, "band_gap_with_spin_orbit_eV": 1.14, "least_direct_gap_with_spin_orbit_eV": 1.26, "dimensions_of_bonding": 3, "is_polar": false, "nearest_neighbours_Å": {"Pd–F": 1.83, "Bi–F": 2.35}, "neighbours": {"Bi": "8 F at 2.35 Å", "Pd": "6 F (1 at 1.83, 4 at 1.93 and 1 at 2.03 Å) [PdF₆ octahedron, uneven bonds]", "F1": "2 Pd at 2.03 Å (180° apart)", "F2": "1 Pd at 1.83 Å", "F3": "1 Pd at 1.93 Å and 1 Bi at 2.35 Å (Pd–F–Bi 154°)"}, "lowest_mixture_of_other_formulas": [{"formula": "PdF4", "space_group": "I4_1md", "share_of_atoms": 0.714, "formation_energy_eV_per_atom": -1.362, "structure_is_from": "the Materials Project"}, {"formula": "BiF3", "space_group": "Pnma", "share_of_atoms": 0.286, "formation_energy_eV_per_atom": -2.612, "structure_is_from": "the Materials Project"}], "energy_above_that_mixture_meV_per_atom": 10}, "structure": {"cell": {"a": 8.758, "c": 10.312}, "sites": [["Bi", "4a", 0, 0, 0.25], ["Pd", "8h", 0.1639, 0.6639, 0], ["F", "4d", 0, 0.5, 0], ["F", "8h", 0.312, 0.812, 0], ["F", "32m", 0.0596, 0.2218, 0.367]], "relaxed_in": "r²SCAN", "before_relaxation": {"source": "a calculated one from the Alexandria database", "space_group": "I4/mcm", "cell": {"a": 8.883, "c": 10.421}, "sites": [["Bi", "4a", 0, 0, 0.25], ["Pd", "8h", 0.1655, 0.6655, 0], ["F", "4d", 0, 0.5, 0], ["F", "8h", 0.3146, 0.8146, 0], ["F", "32m", 0.06, 0.2208, 0.3655]]}}, "notes_on_the_results": {"notes": ["Through its 8 F, Bi shares corners with 8 Pd. Through its 6 F, Pd shares corners with 4 Bi and 1 Pd (Pd–F–Pd 180°).", "The formation energy is relative to rhombohedral Bi, fcc Pd (ferromagnetic in r²SCAN, unlike the real metal; the moments lower that metal by about 10 meV per Pd atom) and F₂ molecules.", "No moments survive from a start with parallel spins.", "The band gap is indirect, from the zone-boundary point k = (0, 0, 1) to the zone-boundary point k = (0.5, 0.5, 0). The least direct gap lies at the zone-boundary point k = (0.5, 0.5, 0). Here k is in the reciprocal axes of the conventional cell."]}, "run_times": {"relaxation_and_ground_state": ["The learned potential PET-MAD, first guess at the structure, which DFT may not use (28 atoms): 15 s on 4 vCPUs (AMD EPYC).", "r²SCAN single point, 3 runs (28 atoms): from 10 s (16 k-points) to 24 s (5×5×5 k-mesh) on 4 vCPUs (AMD EPYC), summing to 57 s.", "r²SCAN relaxation (28 atoms, 3×3×3 k-mesh, 7 steps): 9 s on 16 vCPUs (AMD EPYC).", "r²SCAN single point with band energies, 2 runs (28 atoms, 3×3×3 k-mesh): 9 s (bands at 37 k-points) and 9 s (bands at 20 k-points) on 16 vCPUs (AMD EPYC).", "r²SCAN single point with band energies (28 atoms, 3×3×3 k-mesh, bands at 10 k-points): 24 s on 4 vCPUs (AMD EPYC).", "r²SCAN+SOC single point with band energies (28 atoms, 16 k-points, bands at 9 k-points): 19 s on 16 vCPUs (AMD EPYC).", "Together these used 19 vCPU-minutes."]}}